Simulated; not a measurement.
{"formula": "Ca2Mg3Zn", "space_group": "R-3m", "property": "electric field gradients and quadrupole couplings", "method": {"name": "r²SCAN", "program": "dft", "known_error": "In our tests on 74 crystals, 83 quadrupole couplings of various elements lay typically 10% from the measured ones, and within 25% four times in five, though small ones can be far off."}, "notes": ["The gradients are for atoms at rest. Vzz is the tensor's principal value of largest size. A coupling is the size of eQVzz/h, for the isotope's tabulated quadrupole moment Q (Stone, IAEA, INDC(NDS)-0833, 2021)."], "caution": "Some of these results are doubtful; see the notes after them.", "values": {"sites": {"Ca": {"Vzz_1e21_V_per_m2": -0.64, "asymmetry": 0.0, "isotope": "43Ca", "quadrupole_coupling_size_MHz": 0.627, "highest_NQR_line_MHz": 0.134}, "Mg": {"Vzz_1e21_V_per_m2": -0.25, "asymmetry": 0.41, "isotope": "25Mg", "quadrupole_coupling_size_MHz": 1.22, "highest_NQR_line_MHz": 0.355}, "Zn": {"Vzz_1e21_V_per_m2": 0.24, "asymmetry": 0.0, "Vzz_axis": "along c", "isotope": "67Zn", "quadrupole_coupling_size_MHz": 0.705, "highest_NQR_line_MHz": 0.211}}}, "structure": {"cell": {"a": 6.059, "c": 14.666}, "sites": [["Ca", "6c", 0, 0, 0.3733], ["Mg", "9d", 0.5, 0, 0.5], ["Zn", "3a", 0, 0, 0]], "relaxed_in": "r²SCAN", "starting_structure": "a calculated one from the Alexandria database"}, "ground_state": {"method": "r²SCAN", "program": "dft", "energy_above_hull_meV_per_atom": 34, "magnetic_order": "none"}, "notes_on_the_results": {"notes": ["At Zn, a coarser mesh of k-points changes the gradient by 10%.", "At Ca and Mg, a coarser mesh of k-points may change the gradient by up to a quarter, or by 0.04 × 10²¹ V/m² where it is small.", "The remaining notes are on the crystal's structure and ground state.", "Another structure of this formula, one from Alexandria in space group P6_3/mmc, lies 14 meV per atom below the crystal."]}, "run_times": {"this_property": ["r²SCAN single point with electric field gradients (6 atoms, 14×14×14 k-mesh): 9 s on 16 vCPUs (AMD EPYC).", "r²SCAN single point with electric field gradients (6 atoms, 11×11×11 k-mesh): 17 s on 4 vCPUs (AMD EPYC).", "Together these used 3.5 vCPU-minutes."]}}